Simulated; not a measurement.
{"formula": "KMnZrSe3", "space_group": "Cmcm", "property": "magnetic ground state among collinear orders", "method": {"name": "r²SCAN+rVV10", "program": "dft", "known_error": "On metals of V to Ni other than oxides and halides in our tests, it told rightly whether a magnet has a net moment or is an antiferromagnet in 82 of 96, made strong magnets' net moments 14% too large on average, and gave moments to 13 of 22 that have no magnetic order. Its competing phases and elements may have used any of our builds. Put on one zero, their energies agreed within 0.13 meV per atom in nine of ten, but about one magnetic run in fifty ended in another state."}, "notes": ["The moments are spins alone, and a site's is that within a sphere whose radius is about 0.4 of its atom's shortest bond.", "A label such as Se1 counts that element's sites, in the structure's order.", "Without a U, r²SCAN+rVV10 can turn an insulating sulfide or selenide with moments into a metal, as r²SCAN did GaV₄S₈ in our tests, though most such metals had no gap in HSE06 either.", "r²SCAN+rVV10 can give a metal moments that are too large, or that the real one lacks, and can choose the wrong order."], "caution": "Some of these results are doubtful; see the notes after them.", "structure": {"cell": {"a": 3.943, "b": 14.589, "c": 10.309}, "sites": [["K", "4c", 0, 0.2553, 0.25], ["Mn", "4c", 0, 0.5382, 0.25], ["Zr", "4a", 0, 0, 0], ["Se", "4c", 0, 0.9333, 0.25], ["Se", "8f", 0, 0.3723, 0.549]], "relaxed_in": "r²SCAN+rVV10", "starting_structure": "a calculated one from the Alexandria database"}, "values": {"magnetic_order": "ferrimagnetic", "kind_of_order_is_decided_in_this_method": false, "net_moment_μB_per_formula_unit": 4.0, "magnetisation_T": 0.31, "site_moments_μB": {"Mn": 3.88, "Zr": -0.3, "Se1": 0.05, "Se2": 0.03}, "spin_polarisation_at_fermi_level_percent": -100, "whole_band_gap_of_the_insulating_spin_eV": 0.9, "list_of_orders": [{"order": "parallel spins on Mn with Zr opposed", "energy_meV_per_magnetic_atom": 0}, {"order": "spins opposed in none of the Mn–Mn pairs at 3.94 Å, none at 5.27 Å and all at 7.56 Å", "energy_meV_per_magnetic_atom": 0.3}, {"order": "spins opposed in all of the Mn–Mn pairs at 3.94 Å, all at 5.27 Å and half at 7.56 Å", "energy_meV_per_magnetic_atom": 46}, {"order": "spins opposed in none of the Mn–Mn pairs at 3.94 Å, half at 5.27 Å and none at 7.56 Å", "energy_meV_per_magnetic_atom": 75}]}, "ground_state": {"method": "r²SCAN+rVV10", "program": "dft", "energy_above_hull_meV_per_atom": 18}, "notes_on_the_results": {"notes": ["By their coarse meshes of k-points, the list's energies can be several meV off.", "The polarisation is averaged over about 0.1 eV, and is negative since it favours the minority spin.", "The magnetic order is undecided, since the lowest states are too close to rank with confidence. One of them has opposed spins and no net moment, and the values are for another.", "This is the lowest state found from ten collinear starts. The list's distances and energies, per Mn, are from rougher runs with fewer k-points, on the structure relaxed from parallel spins. With the full k-points, and relaxed only where that promised a gain, the best other state whose large spins aren't parallel lies 0.2 meV per Mn higher. The list leaves out further states, from +76 up.", "It is a half-metal, with its gap in the majority spin."]}}